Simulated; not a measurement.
{"formula": "RbZn2(HPO4)(PO4)", "space_group": "P-1", "property": "point defect", "of": {"defect": "interstitial O"}, "method": {"name": "r²SCAN supercell at one k-point, searched from several starting structures in PBEsol, corrected for its size, and set against HSE06's band edges", "program": "VASP 6.6.1, with our DFT code for the band edges and the permittivity, and pydefect 0.10.1 for the correction", "known_error": "This sort of defect wasn't checked systematically, but donors' levels deeper than 0.1 eV were 0.4 eV from measured ones on average, and anion vacancies' 0.6 eV, and localised holes were up to 0.8 eV too deep; formation energies were 0.5 eV off for Schottky and Frenkel pairs, nearly all in halides, and a like calculation of neutral oxygen vacancies was 0.8 eV off."}, "notes": ["Charges from +2 to −2 were calculated, in a supercell of 84 atoms whose images lie 11.4 Å apart. There, at one mean-value k-point, away from Γ, VASP relaxed 16 defect structures with PBEsol, and then, with r²SCAN, the best at each charge that the defect held. A relaxation stops, often at its first step in the second functional, once it is predicted to gain under 4 meV more in the first or 8 meV in the second, and that gain is counted. One that runs out of steps may have up to 50 meV left. The size correction (after Kumagai and Oba) uses a static permittivity of 5.0 to 5.9 by axis.", "The remaining notes are on the crystal's structure and ground state.", "The gap in r²SCAN is typically 20 to 30% too narrow, by our tests."], "caution": "Some of these results are doubtful; see the notes after them.", "structure": {"cell": {"a": 5.237, "b": 8.87, "c": 9.76, "alpha": 75.36, "beta": 77.3, "gamma": 73.74}, "sites": [["Rb", "2i", 0.2079, 0.2064, 0.3213], ["Zn", "2i", 0.1144, 0.1166, 0.7734], ["Zn", "2i", 0.3094, 0.3887, 0.8883], ["H", "2i", 0.44, 0.5797, 0.5963], ["P", "2i", 0.17, 0.7443, 0.9506], ["P", "2i", 0.3876, 0.7471, 0.3862], ["O", "2i", 0.0282, 0.2686, 0.9021], ["O", "2i", 0.0706, 0.9046, 0.8528], ["O", "2i", 0.0849, 0.7971, 0.3863], ["O", "2i", 0.1475, 0.6116, 0.8823], ["O", "2i", 0.4285, 0.6951, 0.5493], ["O", "2i", 0.4557, 0.7265, 0.9757], ["O", "2i", 0.4732, 0.3983, 0.6844], ["O", "2i", 0.4834, 0.1119, 0.6801]], "relaxed_in": "r²SCAN", "starting_structure": "a measured one from the Crystallography Open Database"}, "values": {"host_band_gap_eV": 5.96, "stable_charges": [1, 0, -1, -2], "transition_levels": [{"charges": "+1/0", "above_valence_band_eV": 1.18, "below_conduction_band_eV": 4.77}, {"charges": "0/-1", "above_valence_band_eV": null, "below_conduction_band_eV": null}, {"charges": "-1/-2", "above_valence_band_eV": 4.1, "below_conduction_band_eV": 1.86, "kind": "hole localised at the defect"}], "formation_energy_with_fermi_level_at_valence_band_top_eV": {"+1": 1.77, "0": 2.95, "-1": 5.42, "-2": 9.52}, "formation_energy_with_fermi_level_in_mid_gap_eV": 2.44, "growth_for_these_energies": {"favours_the_defect": "most", "chemical_potentials_from_elements_at_0_K_eV": {"O": -1.1}, "in_equilibrium_with": ["O₂ gas at 1000 K and 1 bar"]}, "opposite_growth": {"chemical_potentials_from_elements_at_0_K_eV": {"O": -1.95}, "in_equilibrium_with": ["H₂ gas at 1000 K and 1 bar", "solid RbZn₄(PO₄)₃ (structure by analogy)", "solid RbZnPO₄ from the Materials Project", "solid Rb₂Zn₃(P₂O₇)₂ from the Materials Project"], "adds_to_formation_energy_eV": 0.85}, "unpaired_electrons": {"+1": 1, "0": 0, "-1": 1, "-2": 0}, "capture_of_a_carrier": {"charge_before": -1, "captures": "electron", "zero_phonon_line_eV": 1.86, "relaxation_energy_eV": 1.72, "mean_phonon_energy_meV": 81, "huang_rhys_factor": null, "classical_barrier_to_nonradiative_capture_eV": 0.0, "emission_peak_if_radiative_eV": null, "emission_width_at_300_K_eV": null}}, "ground_state": {"method": "r²SCAN", "program": "our DFT code", "energy_above_hull_meV_per_atom": 0, "magnetic_order": "none"}, "notes_on_the_results": {"notes": ["Aligned by the mean electrostatic potential, HSE06's valence-band top lies 0.91 eV below r²SCAN's, and its conduction-band bottom 0.40 eV above r²SCAN's, whose gap is 4.65 eV with the supercell's settings. Unless it is said below, a deep level stays put while those edges move, so its depth changes by that edge's shift.", "The level (0/−1) isn't settled, since if the localised hole comes out too deep, it comes out too near the valence band. The crossing (0/−2) doesn't depend on that, and lies 3.28 eV above the valence-band top. At the level (−1/−2) the hole is localised on a pair of O that were 2.39 Å apart. Its energy is taken from the orbital that it empties, in the distorted cell with that orbital filled, since r²SCAN would spread it out, and moves with the valence-band top from r²SCAN to HSE06.", "At a charge of −2, it has 1 P at 1.73 Å and 2 Zn at 1.97 to 2.09 Å, and one O atom has moved 0.7 Å away from it. At a charge of 0, it has 1 O at 1.49 Å. At a charge of +1, with one unpaired electron and 89% of the atoms' spin on two O, it has 1 O at 1.35 Å. At a charge of −1 the defect has the localised hole. It is shared by two O, which close from 2.39 to 2.13 Å and hold 56% and 32% of its orbital.", "From its element at 0 K, whatever else that would form, it costs 1.10 eV less.", "At a charge of −1 the defect can capture an electron from the conduction-band bottom, which frees 1.86 eV. The atoms then move, by 4.8 amu^½ Å in mass-weighted distance, and give 1.72 eV to phonons, so the emission peaks at 0.14 eV. Of that relaxation, 0.44 eV is the correction for the cell's size, mostly for the ions' polarisation beyond it. The motion and its forces are only those within the cell. By the forces that set off that motion, the phonons' mean energy is 81 meV, and so the Huang–Rhys factor is 21. That makes the band 0.88 eV wide at half its height in the cold, and 0.92 eV at 300 K. The two states' parabolas cross 0.00 eV up, which is the classical barrier to capture without light. Any error in HSE06's gap passes into these energies. Stiff modes rule the phonons' mean energy, and far softer ones the atoms' motion, so that Huang–Rhys factor can't be trusted. By these energies so much of what the capture frees goes to phonons that it would hardly give light, so its peak and width are only for information. The electron is taken from its band's edge, though by this method it first traps itself in this crystal, by 0.25 eV, which would lower the zero-phonon line by as much. In our tests in GaN, this method's emission peaks were 0.15 to 0.9 eV too low.", "By this method a hole also traps itself in the perfect crystal, by 0.84 eV, so no more than the rest of its depth binds it to the defect.", "These numbers aren't settled, and are only for information. Counted from the valence-band top, the runs put the level (0/−1) at 2.46 eV.", "H₂ and O₂ are taken as no richer than at 1000 K and 1 bar, and all else is at 0 K. With the Fermi level less than 1.20 eV below the conduction-band bottom its energy is below zero, so it would form until it had pushed the Fermi level back.", "Each charge's spin was chosen at a k-point that splits degenerate levels, and in PBEsol unless another came close there, so a higher one may be the true one. Only its likeliest places were calculated, so a lower one may have been missed. Only the nearest neighbours are listed, so longer bonds may be left out. HSE06 often makes so wide a gap too narrow, by a few tenths of an eV or, in the widest, by over 2 eV, so levels may lie further from one edge or both than is given, and one just inside the true gap may be missed. The edges' error also passes into the formation energies of charged states, and of those with a shallow or localised carrier."]}, "run_times": {"this_property": ["Our DFT code, r²SCAN single point (28 atoms, 24 k-points): 17 s on 4 vCPUs (AMD EPYC).", "Our DFT code, HSE06 single point with band energies (28 atoms, 18 k-points, bands at 1 k-point): 3.2 min on 16 vCPUs (AMD EPYC).", "Our DFT code, r²SCAN single point with band energies (28 atoms, 56 k-points, bands at 4 k-points): 9 s on 16 vCPUs (AMD EPYC).", "Our DFT code, r²SCAN DFPT Γ-point phonons, permittivity and Born charges with their ground state (28 atoms, 24 k-points, further k-points of its own for the field's response): 86 s on 16 vCPUs (AMD EPYC).", "pydefect, finite-size charge corrections, 24 runs: 2 to 4 s each on 4 vCPUs (AMD EPYC), summing to 66 s.", "Its runs, timed or not, include those on the perfect crystal, and any on an element, but not those behind its hull of competing phases."]}}